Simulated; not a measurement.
{"formula": "Cd4ZnTe5", "space_group": "R3m", "property": "point defect", "of": {"defect": "Mn on Zn's site"}, "method": {"name": "r²SCAN+rVV10 supercell at one k-point, searched from several starting structures in PBEsol, corrected for its size, and set against HSE06's band edges", "program": "VASP 6.6.1, with our DFT code for the band edges and the permittivity, and pydefect 0.10.1 for the correction", "known_error": "Twenty-nine levels of Ti to Cu, nearly all in tetrahedral semiconductors, were 0.2 eV from measured ones on average, but both in gaps of over 3.5 eV were 0.8 too high; formation energies were 0.5 eV off for Schottky and Frenkel pairs, nearly all in halides, and a like calculation of neutral oxygen vacancies was 0.8 eV off."}, "notes": ["Charges from +3 to −1 were calculated, in a supercell of 70 atoms whose images lie 12.0 Å apart. There, at one mean-value k-point, away from Γ, VASP relaxed 27 defect structures with PBEsol, and then, with r²SCAN+rVV10, the best at each charge that the defect held. A relaxation stops, often at its first step in the second functional, once it is predicted to gain under 4 meV more in the first or 8 meV in the second, and that gain is counted. One that runs out of steps may have up to 50 meV left. The size correction (after Kumagai and Oba) uses a static permittivity of 10.5 to 10.7 by axis.", "Where Mn has a partly filled d or f shell, its levels are less sure, since r²SCAN misplaces such a shell.", "Only the nearest neighbours are listed, so longer bonds may be left out.", "The remaining notes are on the crystal's structure and ground state.", "Without spin–orbit coupling, a narrow gap in r²SCAN+rVV10 of a compound of Sb, Te, Hg or Tl can be too wide as well as too narrow.", "With spin–orbit coupling a gap in r²SCAN+rVV10 is usually too narrow, so it needn't be nearer the real one than the gap without."], "caution": "Some of these results are doubtful; see the notes after them.", "values": {"host_band_gap_eV": 1.57, "stable_charges": [0], "transition_levels": [], "formation_energy_with_fermi_level_at_valence_band_top_eV": {"0": -0.06}, "formation_energy_with_fermi_level_in_mid_gap_eV": -0.06, "growth_for_these_energies": {"favours_the_defect": "most", "chemical_potentials_from_elements_at_0_K_eV": {"Mn": -1.06, "Zn": -0.99}, "in_equilibrium_with": ["the phases into which the crystal would decompose, in its place", "solid ZnTe from the Materials Project", "solid MnTe from our own calculations"]}, "unpaired_electrons": {"0": 5}}, "structure": {"cell": {"a": 4.543, "c": 55.94}, "sites": [["Cd", "3a", 0, 0, 0], ["Cd", "3a", 0, 0, 0.1969], ["Cd", "3a", 0, 0, 0.4015], ["Cd", "3a", 0, 0, 0.5985], ["Zn", "3a", 0, 0, 0.7997], ["Te", "3a", 0, 0, 0.1465], ["Te", "3a", 0, 0, 0.3512], ["Te", "3a", 0, 0, 0.5482], ["Te", "3a", 0, 0, 0.7526], ["Te", "3a", 0, 0, 0.9497]], "relaxed_in": "r²SCAN+rVV10", "starting_structure": "a calculated one from the Alexandria database"}, "ground_state": {"method": "r²SCAN+rVV10", "program": "our DFT code", "energy_above_hull_meV_per_atom": 14, "magnetic_order": "none"}, "notes_on_the_results": {"notes": ["Aligned by the mean electrostatic potential, HSE06's valence-band top lies 0.23 eV below r²SCAN+rVV10's, and its conduction-band bottom 0.21 eV above r²SCAN+rVV10's, whose gap is 1.14 eV with the supercell's settings. These values leave out spin–orbit coupling, which narrows the ground state's gap by 0.26 eV. Unless it is said below, a deep level stays put while those edges move, so its depth changes by that edge's shift.", "The defect is neutral at every Fermi level, with no level in the gap.", "At a charge of 0, with five unpaired electrons and 98% of the atoms' spin on one Mn, it has 4 Te at 2.72 to 2.79 Å, where Zn had 4 Te at 2.64 to 2.73 Å.", "These energies put the crystal 14 meV per atom above its competing phases of other formulas, which is within the functional's error, so it is taken as level with them, which narrows the chemical potentials' range or fixes them.", "With the Fermi level at the valence-band top, the formation energy is 3.86 eV at a charge of −1. By these runs that charge is never stable, and in a larger cell the defect may not keep it.", "Elemental Mn is taken as antiferromagnetic, body-centred cubic δ-Mn. That came out below α-Mn, the real form at room temperature, in the collinear magnetic orders that we calculated. When neutral it costs about nothing, so it mixes freely with the host."]}, "run_times": {"this_property": ["Our DFT code, r²SCAN single point, 2 runs (10 atoms): 5 s (25 k-points) and 25 s (128 k-points) on 4 vCPUs.", "Our DFT code, r²SCAN single point with band energies (10 atoms, 25 k-points, bands at 35 k-points): 5 s on 16 vCPUs (AMD EPYC).", "Our DFT code, r²SCAN single point with band energies, 2 runs (10 atoms): 9 s (64 k-points, bands at 4 k-points) and 12 s (25 k-points, bands at 7 k-points) on 4 vCPUs (Intel Xeon 6975P-C).", "Our DFT code, HSE06 single point with band energies (10 atoms, 49 k-points, bands at 1 k-point): 85 s on 16 vCPUs (AMD EPYC).", "Our DFT code, r²SCAN DFPT Γ-point phonons, permittivity and Born charges with their ground state (10 atoms, 100 k-points, 200-point k-mesh for the density and further k-points of its own for the field's response): 9 s on one H100 GPU.", "pydefect, finite-size charge corrections, 27 runs: 2 to 3 s each on 4 vCPUs (AMD EPYC), summing to 67 s.", "Its runs, timed or not, include those on the perfect crystal, and any on an element, but not those behind its hull of competing phases."]}}